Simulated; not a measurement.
{"formula": "Tb2MgGe2", "space_group": "P4/mbm", "property": "Bader charges", "method": {"name": "r²SCAN, with Bader's analysis of the density", "program": "our DFT code", "known_error": "In our tests on ten compounds of lanthanides with 4f in the core, our DFT code's charge on the lanthanide was 0.03 to 0.08 e higher than VASP's, and no other element's differed by more."}, "notes": ["A Bader charge is not an oxidation state: in a salt it's usually smaller, and in an alloy it also counts how the atoms share the space.", "Our own script averages the atoms' charges, and gives any maximum of the density on a bond between two like atoms of a non-metal or metalloid to those atoms.", "Electrons between the atoms, as in an electride, count as an atom's unless the density has a maximum there.", "The remaining notes are on the crystal's structure and ground state.", "Tb is calculated as trivalent, with its 4f electrons held in the core, so their moment and levels are left out. Its PAW file is pslibrary's, regenerated with an added f projector that was set by agreement with VASP."], "values": {"mean_charges_e": {"Tb": 1.37, "Mg": 0.99, "Ge": -1.87}, "mean_basin_volumes_Å3": {"Tb": 19.4, "Mg": 12.5, "Ge": 30.5}}, "structure": {"cell": {"a": 7.272, "c": 4.245}, "sites": [["Tb", "4g", 0.178, 0.678, 0], ["Mg", "2b", 0, 0, 0.5], ["Ge", "4h", 0.3778, 0.8778, 0.5]], "relaxed_in": "r²SCAN", "starting_structure": "a calculated one from the Materials Project"}, "ground_state": {"method": "r²SCAN", "program": "our DFT code", "energy_above_hull_meV_per_atom": 0, "magnetic_order_without_4f_moments": "none"}, "run_times": {"this_property": ["Our DFT code, r²SCAN single point with Bader charges (10 atoms, 384 k-points): 31 s on 4 vCPUs (AMD EPYC)."]}}